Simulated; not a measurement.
{"formula": "Sr3Pd8Zn", "space_group": "R3m", "property": "electric field gradients and quadrupole couplings", "method": {"name": "r²SCAN", "program": "our DFT code", "known_error": "In our tests on 74 crystals, 83 quadrupole couplings of various elements lay typically 10% from the measured ones, and within 25% four times in five, though small ones can be far off."}, "notes": ["The gradients are for atoms at rest. Vzz is the tensor's principal value of largest size. A coupling is the size of eQVzz/h, for the isotope's tabulated quadrupole moment Q (Stone, IAEA, INDC(NDS)-0833, 2021). A site's number counts its element's sites in the structure's order."], "caution": "Some of these results are doubtful; see the notes after them.", "structure": {"cell": {"a": 5.494, "c": 26.686}, "sites": [["Sr", "3a", 0, 0, 0], ["Sr", "3a", 0, 0, 0.1296], ["Sr", "3a", 0, 0, 0.5167], ["Pd", "3a", 0, 0, 0.3164], ["Pd", "3a", 0, 0, 0.8175], ["Pd", "9b", 0.1665, 0.8335, 0.9021], ["Pd", "9b", 0.168, 0.832, 0.3989], ["Zn", "3a", 0, 0, 0.6477]], "relaxed_in": "r²SCAN", "starting_structure": "a calculated one from the Alexandria database"}, "values": {"sites": {"Sr1": {"Vzz_1e21_V_per_m2": 3.22, "asymmetry": 0.0, "isotope": "87Sr", "quadrupole_coupling_size_MHz": 23.8, "highest_NQR_line_MHz": 3.96}, "Sr2": {"Vzz_1e21_V_per_m2": 0.39, "asymmetry": 0.0, "isotope": "87Sr", "quadrupole_coupling_size_MHz": 2.84, "highest_NQR_line_MHz": 0.473}, "Sr3": {"Vzz_1e21_V_per_m2": 0.85, "asymmetry": 0.0, "isotope": "87Sr", "quadrupole_coupling_size_MHz": 6.29, "highest_NQR_line_MHz": 1.05}, "Pd1": {"Vzz_1e21_V_per_m2": -5.23, "asymmetry": 0.0, "isotope": "105Pd", "quadrupole_coupling_size_MHz": 83.5, "highest_NQR_line_MHz": 25.0}, "Pd2": {"Vzz_1e21_V_per_m2": -12.1, "asymmetry": 0.0, "isotope": "105Pd", "quadrupole_coupling_size_MHz": 193, "highest_NQR_line_MHz": 58.0}, "Pd3": {"Vzz_1e21_V_per_m2": -9.89, "asymmetry": 0.42, "isotope": "105Pd", "quadrupole_coupling_size_MHz": 158, "highest_NQR_line_MHz": 45.9}, "Pd4": {"Vzz_1e21_V_per_m2": -9.06, "asymmetry": 0.55, "isotope": "105Pd", "quadrupole_coupling_size_MHz": 145, "highest_NQR_line_MHz": 41.2}, "Zn": {"Vzz_1e21_V_per_m2": -2.81, "asymmetry": 0.0, "Vzz_axis": "along c", "isotope": "67Zn", "quadrupole_coupling_size_MHz": 8.28, "highest_NQR_line_MHz": 2.48}}}, "ground_state": {"method": "r²SCAN", "program": "our DFT code", "energy_above_hull_meV_per_atom": 90, "magnetic_order": "none"}, "notes_on_the_results": {"notes": ["The gradient at Pd1, Pd2, Pd3 and Pd4 is what is left of large parts that cancel. In our repeats of gradients over 0.3 × 10²¹ V/m² that passed our other checks, our DFT code's and VASP's sizes differed by over a quarter at 3 of 36 sites of Pd and 12 of 55 of Pt.", "At Sr1, Sr2, Sr3, Pd1, Pd2, Pd3 and Pd4, a coarser mesh of k-points may change the gradient by up to a quarter, or by 0.04 × 10²¹ V/m² where it is small."]}, "run_times": {"this_property": ["Our DFT code, r²SCAN single point with electric field gradients (12 atoms, 864 k-points): 30 s on 16 vCPUs (Intel Xeon).", "Our DFT code, r²SCAN single point with electric field gradients (12 atoms, 500 k-points): 51 s on 4 vCPUs (Intel Xeon).", "Together these used 11 vCPU-minutes."]}}